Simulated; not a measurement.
{"formula": "Ca2FeSn2", "space_group": "C2/m", "property": "orbital make-up of the electronic states", "method": {"name": "r²SCAN, with Löwdin's projections of the states", "program": "our DFT code", "known_error": "In our tests on 61 crystals, our DFT code and VASP agreed within 0.05 eV on a centre and 1 point on a share nine times in ten, but another choice of orbitals often changes a share by 10 to 60% of itself, and typically moves a centre by 0.1 eV, or by 0.3 for an early metal's d and 0.7 for a metal's p."}, "notes": ["Our DFT code projects the states on free atoms' orbitals, made orthogonal by Löwdin's method, and our own script averages over energy, so counts and shares are approximate.", "A shell's centre is the mean energy of the middle 80% of its filled states, over all its element's atoms, and its marks are the means around their 10% and 90% points. Its count includes its share of the bonds, so a formally empty shell has one too.", "Energies are from the Fermi level, and states are counted down to −12 eV, or −17 for Sn 5s and Sn 5p. A shell may have gaps between its marks, so its centre is a mean and needn't be a level. Weight in a distant band can pull a mark far out, and the centre too.", "Densities of states are of both spins, and are converged to about 5%, except beside narrow peaks and in dips. Those at the Fermi level are averaged over about 0.1 eV, so beside a steep edge they take in its tail.", "The rest of the states lies in shells that aren't named, such as most elements' outer s, or in no orbital, as between the atoms. Most metals' empty p shells aren't projected on, so their neighbours' counts and shares take in part of that weight.", "The empty d shell of Ca is projected on for the shares, and not for the counts.", "The d shell of Ca is wide enough to take in part of the neighbours' states, so its weight at the Fermi level can be too high.", "These states are calculated without spin–orbit coupling, which would split Sn 5p.", "The remaining notes are on the crystal's structure and ground state.", "r²SCAN puts the magnetic metals Cr, Fe and Co too low in energy beside many of their compounds, so one that has been made can seem unstable, most of all where that element is among its competing phases.", "A non-collinear magnetic order, of which none was calculated, may be lower.", "r²SCAN can give a metal moments that are too large, or that the real one lacks, and can choose the wrong order."], "caution": "The crystal's structure or ground state is in some doubt; see the notes after the results.", "values": {"filled_shells": {"Fe 3d": {"electrons_per_atom": 6.7, "centre_eV": -2.75, "lower_mark_eV": -3.9, "upper_mark_eV": -0.6}, "Sn 5s": {"electrons_per_atom": 1.6, "centre_eV": -7.35, "lower_mark_eV": -8.7, "upper_mark_eV": -4.0}, "Sn 5p": {"electrons_per_atom": 3.7, "centre_eV": -2.05, "lower_mark_eV": -4.4, "upper_mark_eV": -0.6}}, "states_at_the_fermi_level_per_eV_per_atom": 0.23, "mean_states_per_eV_per_atom_in_ranges_from_the_fermi_level": {"−1.5 to 0 eV": 0.71, "−0.3 to 0 eV": 0.45, "0 to 0.3 eV": 0.27, "0 to 1.5 eV": 0.62}, "shares_at_the_fermi_level_percent": {"Fe 3d": 37, "Sn 5p": 29, "Ca 3d": 23, "Sn 5s": 1, "the rest": 9}, "states_at_the_fermi_level_per_eV_per_atom_of_its_element": {"Ca 3d": 0.13, "Fe 3d": 0.43, "Sn 5s": 0.009, "Sn 5p": 0.17}}, "structure": {"cell": {"a": 11.369, "b": 4.691, "c": 11.091, "beta": 118.74}, "sites": [["Ca", "4i", 0.002, 0, 0.3333], ["Ca", "4i", 0.1825, 0, 0.1037], ["Fe", "4i", 0.2795, 0, 0.6387], ["Sn", "4i", 0.345, 0, 0.4299], ["Sn", "4i", 0.4851, 0, 0.1257]], "relaxed_in": "r²SCAN", "starting_structure": "a guess, made by putting other elements into a known structure and scaling its cell"}, "ground_state": {"method": "r²SCAN", "program": "our DFT code", "energy_above_hull_meV_per_atom": 149, "magnetic_order": "antiferromagnetic"}, "notes_on_the_results": {"notes": ["Within 1.5 eV of the Fermi level the density of states, per eV and atom and averaged over about 0.1 eV, is highest (1.03) at +1.40 eV. Within 1.5 eV of the Fermi level it is lowest (0.20) at +0.05 eV.", "The remaining notes are on the crystal's structure and ground state.", "In its magnetic order, a distortion strains the crystal by up to 0.3% and shifts atoms by up to 0.02 Å, which is averaged out in the structure that is given."]}, "run_times": {"this_property": ["Our DFT code, r²SCAN single point with density of states, 2 runs (20 atoms, 120 k-points, 672-point k-mesh for the density of states, spin-polarised): 6.9 to 8.0 min each on 16 vCPUs (AMD EPYC).", "Of these, the runs added for the analysis of the shells (methods run: r²SCAN) used 2.1 vCPU-hours.", "Of these, the runs added for the analysis of the Fermi level (methods run: r²SCAN) used 1.8 vCPU-hours.", "A calculation may also rest on runs that weren't added for it."]}}